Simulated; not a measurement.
{"formula": "La2Fe3IrGe4", "space_group": "P-4m2", "property": "electric field gradients and quadrupole couplings", "method": {"name": "r²SCAN", "program": "dft", "known_error": "These runs use the DFT code's usual PAW data, as the ground state did."}, "notes": ["The gradients are for atoms at rest. Vzz is the tensor's principal value of largest size. A coupling is the size of eQVzz/h, for the isotope's tabulated quadrupole moment Q (Stone, IAEA, INDC(NDS)-0833, 2021). A site's number counts its element's sites in the structure's order.", "Spin–orbit coupling is left out, which can move the gradients at and beside Ir. In our tests it moved some heavy elements' by next to nothing, and Bi's in Bi₂Se₃ by over half.", "The gradients are those of the magnetic state, whose order, uneven filling of the orbitals or slight distortion can give a site a gradient or an asymmetry that the structure's symmetry forbids. Where it makes a site's atoms differ, the largest is given. An NQR line leaves out the hyperfine field of that order, which would split it.", "The remaining notes are on the crystal's structure and ground state.", "r²SCAN puts the magnetic metals Cr, Fe and Co too low in energy beside many of their compounds, so one that has been made can seem unstable, most of all where that element is among its competing phases.", "r²SCAN can give a metal moments that are too large, or that the real one lacks, and can choose the wrong order."], "caution": "Some of these results are doubtful; see the notes after them.", "structure": {"cell": {"a": 4.17, "c": 10.639}, "sites": [["La", "2g", 0, 0.5, 0.2478], ["Fe", "1a", 0, 0, 0], ["Fe", "1b", 0.5, 0.5, 0], ["Fe", "1c", 0.5, 0.5, 0.5], ["Ir", "1d", 0, 0, 0.5], ["Ge", "2g", 0, 0.5, 0.6243], ["Ge", "2g", 0, 0.5, 0.8783]], "relaxed_in": "r²SCAN", "starting_structure": "a calculated one, made by putting other elements into a structure from the Materials Project or the Crystallography Open Database and relaxing it with the learned potential PET-OMat"}, "values": {"sites": {"La": {"Vzz_1e21_V_per_m2": -5.98, "asymmetry": 0.34, "isotope": "139La", "quadrupole_coupling_size_MHz": 29.8, "highest_NQR_line_MHz": 6.3}, "Fe1": {"Vzz_1e21_V_per_m2": -0.66, "asymmetry": 0.09}, "Fe2": {"Vzz_1e21_V_per_m2": 1.02, "asymmetry": 0.62}, "Fe3": {"Vzz_1e21_V_per_m2": -1.87, "asymmetry": 0.13}, "Ir": {"Vzz_1e21_V_per_m2": -0.84, "asymmetry": 0.9, "Vzz_axis": "at right angles to c", "isotope": "191Ir", "quadrupole_coupling_size_MHz": 16.5, "highest_NQR_line_MHz": 9.31}, "Ge1": {"Vzz_1e21_V_per_m2": 8.4, "asymmetry": 0.22, "isotope": "73Ge", "quadrupole_coupling_size_MHz": 39.8, "highest_NQR_line_MHz": 6.6}, "Ge2": {"Vzz_1e21_V_per_m2": 9.84, "asymmetry": 0.11, "isotope": "73Ge", "quadrupole_coupling_size_MHz": 46.6, "highest_NQR_line_MHz": 7.76}}}, "ground_state": {"method": "r²SCAN", "program": "dft", "energy_above_hull_meV_per_atom": 64, "magnetic_order": "antiferromagnetic"}, "notes_on_the_results": {"notes": ["By Löwdin's projections in the DFT code, Ir's d orbitals hold 8.11 electrons, and dxy + dx²−y² − (dxz + dyz)/2 − dz² is +0.01, with z along the axis of Vzz. These counts move charge from anions to cations, so they compare only between sites with like neighbours, and to about 0.03 electron. A positive imbalance makes Vzz more positive, but uneven p orbitals, which aren't counted, often outweigh it.", "The gradient at Ir is less sure than the known error says.", "At La, Fe1, Fe2, Fe3, Ge1 and Ge2, a coarser mesh of k-points may change the gradient by up to a quarter, or by 0.04 × 10²¹ V/m² where it is small.", "Where the asymmetry is near 1, Vzz's sign and axis say little.", "The remaining notes are on the crystal's structure and ground state.", "In its magnetic order, a distortion strains the crystal by up to 1.3%, which is averaged out in the structure that is given."]}, "run_times": {"this_property": ["r²SCAN single point with electric field gradients (20 atoms, 540 k-points, spin-polarised): 8.0 min on 16 vCPUs (Intel Xeon).", "r²SCAN single point with electric field gradients on a coarser k-mesh as a check (20 atoms, 280 k-points, spin-polarised): 2.6 min on 16 vCPUs (Intel Xeon).", "r²SCAN single point (20 atoms, 288 k-points, spin-polarised): 4.2 min on 16 vCPUs (AMD EPYC).", "Together these used 4.0 vCPU-hours."]}}